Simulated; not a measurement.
{"formula": "Cs2LaBiS4", "space_group": "P2/m", "property": "spin–orbit splittings at the band edges", "method": {"name": "r²SCAN with spin–orbit coupling", "program": "dft", "known_error": "In our tests on 11 semiconductors with no atom heavier than tellurium, r²SCAN's split-off energies were typically 5% under the measured ones (in Carrier and Wei, arXiv:cond-mat/0403409), while its gaps are usually too narrow, and its spin splittings have had only one test against measurement (Sakano et al., arXiv:1205.3005)."}, "notes": ["The bands, and so the gap, were made self-consistent with spin–orbit coupling, with no atom moved.", "The crystal has an inversion, which with time reversal keeps every level twofold, so no band's spins are split.", "Coordinates of k are in the reciprocal axes of the conventional cell.", "The remaining notes are on the crystal's structure and ground state.", "Without spin–orbit coupling, the gap in r²SCAN+rVV10 of a compound of Pb, Bi or Po can be far wider than the real one, as it is in PbTe and Bi₂Te₃.", "With spin–orbit coupling a gap in r²SCAN+rVV10 is usually too narrow, so it needn't be nearer the real one than the gap without."], "values": {"r²SCAN_gap_without_the_coupling_eV": 2.23, "r²SCAN_gap_with_the_coupling_eV": 1.78, "valence_top_at": "zone-boundary point k = (0, 0.5, 0.5)", "conduction_bottom_at": "zone-boundary point k = (0, 0, 0.5)", "valence_spin_splitting_meV": 0, "valence_spin_splitting_coefficient_α_eV_Å": 0, "conduction_spin_splitting_meV": 0, "conduction_spin_splitting_coefficient_α_eV_Å": 0}, "structure": {"cell": {"a": 7.328, "b": 4.237, "c": 8.399, "beta": 106.92}, "sites": [["Cs", "1a", 0, 0, 0], ["Cs", "1e", 0.5, 0.5, 0], ["La", "1f", 0, 0.5, 0.5], ["Bi", "1g", 0.5, 0, 0.5], ["S", "2m", 0.2342, 0, 0.6907], ["S", "2n", 0.2734, 0.5, 0.3093]], "relaxed_in": "r²SCAN+rVV10", "starting_structure": "a calculated one from the Alexandria database"}, "ground_state": {"method": "r²SCAN+rVV10", "program": "dft", "energy_above_hull_meV_per_atom": 0, "magnetic_order": "none"}, "notes_on_the_results": {"notes": ["Without the coupling, neither edge is a threefold level that lies clear of the other bands, so no split-off energy is given."]}, "run_times": {"this_property": ["r²SCAN single point, 2 runs (8 atoms): 4 s (36 k-points) and 15 s (160 k-points) on 4 vCPUs.", "r²SCAN single point with band energies, 2 runs (8 atoms, 36 k-points): 9 s (bands at 40 k-points) and 12 s (bands at 100 k-points) on 4 vCPUs (AMD EPYC).", "r²SCAN+SOC single point with band energies (8 atoms, 36 k-points, with a search for the band edges over many further k-points): 21 s on 16 vCPUs (Intel Xeon).", "Together these used 8.3 vCPU-minutes."]}}